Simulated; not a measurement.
{"molecule": "MoOCl(NH2)", "what": "The cross section and rate for the ionisation of amidochlorooxomolybdenum by electrons, with its polarisability, in the gas", "formula": "H2ClMoNO", "ligands": {"NH2": "amido"}, "about": "Each species is calculated as one molecule in vacuum, in its lowest form found. Molecules are chosen to fill series, and some have never been made.", "series": ["The ions of MoOClX, in the gas", "The ions of MoOₙCl(NH2), in the gas"], "method": {"structure": "The lowest form found of the neutral, a triplet, from starts that the learned potential OrbMol-v2 proposed. It was relaxed in ωB97X-D3(BJ), in PySCF.", "cross_section": "The binary-encounter-Bethe (BEB) model of Kim and Rudd (Phys. Rev. A 50, 3954), a formula with no fitted constant, on the binding and kinetic energies of Hartree–Fock orbitals from PySCF 2.15.1. Those are in def2-TZVP. The level with the largest share (85%) of the orbital that ωB97X-D3(BJ)'s ion lacks is moved to ωB97M-V's vertical ionisation energy, as is any that lies above that, and the others keep Hartree–Fock's energies, which are often too deep. The rates depend strongly on those levels, so they're rougher than the peak. It's the total over all the ions that a collision gives, but leaves out excitation followed by autoionisation. Orbitals of like energies are listed together. Atoms beyond Ne have that basis uncontracted, and SBKJC core potentials, after Huo and Kim (Chem. Phys. Lett. 319, 576). Ionisation from those cores is left out.", "on_G₀W₀'s_levels": "The same sum, on ωB97X-D3(BJ)'s orbitals in that basis, with their binding energies from PySCF's G₀W₀ (density-fitted, by analytic continuation), and with no level moved. Each estimates a band of the photoelectron spectrum, without spin–orbit coupling, though beyond about 20 eV a real band often breaks up into satellites. Levels that DFT puts deeper than 40 eV only keep DFT's energies, and are marked so. A level's make-up is Löwdin's, in the free atoms' orbitals. Each spin has levels of its own, which only roughly stand for the ion's multiplets.", "dipole_and_polarisability": "ωB97M-V without its VV10 term, in PySCF, with all electrons in x2c-TZVPPall and diffuse functions. The polarisability is the electronic part alone, from the dipole in small static fields."}, "checks_against_measurements": ["On 1 measured peak cross section of a transition metal's compound, BEB on Hartree–Fock's levels is off by 0.30 Å² (2.0%), but that is too few to judge. BEB on G₀W₀'s levels is off by 9.7%.", "The rates, and the cross sections away from the peak, aren't checked.", "On 23 measured first photoelectron bands of transition metals' compounds (mostly closed shells), G₀W₀ is off by a mean of 0.25 eV (2.6%) and at most 0.7 eV, which passes the limit of 5% that was set beforehand. Their deeper levels aren't checked.", "On 16 measured polarisabilities (of hydrides, halides, three metallocenes and OsO4), ωB97M-V is off by a mean of 0.31 Å³ (3.6%), which passes the limit of 6% that was set beforehand, as do its trends. It had no case like this one, so this counts as unchecked."], "doubts": ["Some of these results are doubtful; see the notes after them."], "vertical_ionisation_energy_eV": {"ωB97M-V": 8.56, "PBE0-D3(BJ)": 8.45, "r²SCAN-D4": 8.19, "B2GP-PLYP-D3(BJ)": 8.52, "CCSD(T)": 8.31}, "Hartree–Fock_orbitals_[binding_eV,kinetic_eV,electrons]": [[10.1, 48.1, 1, "moved to the ionisation energy"], [11.2, 43.8, 1], [11.7, 38.2, 1], [12.2, 30.2, 1], [12.4, 22.5, 1], [12.5, 25.6, 1], [12.5, 30.1, 1], [13.1, 39.8, 1], [13.5, 32.6, 1], [13.9, 47.6, 1], [14.5, 42.0, 1], [14.9, 43.7, 1], [15.0, 48.7, 1], [15.9, 58.9, 2], [16.1, 65.4, 1], [16.6, 47.2, 2], [18.4, 35.9, 2], [28.8, 15.8, 2], [30.7, 51.2, 2], [33.2, 80.9, 1], [34.8, 84.8, 1], [50.2, 51.0, 2], [53.3, 49.6, 1], [55.3, 49.9, 3], [83.0, 33.1, 1], [86.1, 32.7, 1], [423.5, 601.9, 2], [560.6, 794.6, 2]], "BEB_cross_section_Å²": {"10 eV": 0.106, "12 eV": 0.299, "15 eV": 1.33, "20 eV": 3.73, "30 eV": 7.14, "50 eV": 10.1, "70 eV": 10.8, "100 eV": 10.8, "200 eV": 8.81, "500 eV": 5.31, "1000 eV": 3.25}, "its_peak": {"eV": 80, "Å²": 10.9}, "BEB_rate_coefficient_for_Maxwellian_electrons_m³_per_s": {"kT = 2 eV": {"value": 2.4e-16, "with_the_methods'_highest_and_lowest_ionisation_energies": [2.4e-16, 2.7e-16]}, "kT = 3 eV": {"value": 1.9e-15, "with_the_methods'_highest_and_lowest_ionisation_energies": [1.9e-15, 2.1e-15]}, "kT = 5 eV": {"value": 1.3e-14, "with_the_methods'_highest_and_lowest_ionisation_energies": [1.3e-14, 1.4e-14]}, "kT = 10 eV": {"value": 7.2e-14, "with_the_methods'_highest_and_lowest_ionisation_energies": [7.2e-14, 7.3e-14]}}, "on_G₀W₀'s_levels": {"G₀W₀_levels_[binding_eV,kinetic_eV,electrons,make-up]": [[8.4, 52.4, 1, "52% Mo 4d, 23% N 2p"], [9.2, 44.5, 1, "66% Mo 4d"], [10.7, 39.2, 1, "75% N 2p"], [11.2, 33.5, 1, "49% Cl 3p, 38% N 2p"], [11.6, 24.7, 1, "86% Cl 3p"], [11.6, 28.4, 1, "84% Cl 3p"], [11.6, 32.1, 1, "64% Cl 3p"], [12.2, 38.6, 3, "50% Cl 3p, 24% O 2p"], [13.5, 42.8, 2, "30% Cl 3p, 26% O 2p"], [13.6, 57.7, 3, "64% O 2p, 25% Mo 4d"], [14.0, 60.2, 1, "56% O 2p, 25% Mo 4d"], [14.9, 47.4, 2, "44% N 2p, 29% Mo 4d"], [17.2, 36.5, 2, "62% N 2p, 29% H 1s"], [24.2, 16.1, 2, "91% Cl 3s"], [26.7, 52.2, 2, "62% N 2s, 29% H 1s"], [28.3, 84.2, 2, "80% O 2s"], [45.7, 50.6, 2, "98% Mo 4p", "DFT's"], [47.9, 49.8, 4, "95% Mo 4p", "DFT's"], [74.2, 33.1, 2, "97% Mo 4s", "DFT's"], [392.5, 601.4, 2, "100% N 1s", "DFT's"], [524.0, 793.8, 2, "100% O 1s", "DFT's"]], "BEB_cross_section_Å²": {"10 eV": 0.161, "12 eV": 0.597, "15 eV": 2.21, "20 eV": 5.12, "30 eV": 8.95, "50 eV": 12.1, "70 eV": 12.8, "100 eV": 12.6, "200 eV": 10.1, "500 eV": 6.05, "1000 eV": 3.69}, "its_peak": {"eV": 76, "Å²": 12.9}, "BEB_rate_coefficient_for_Maxwellian_electrons_m³_per_s": {"kT = 2 eV": 3.9e-16, "kT = 3 eV": 3e-15, "kT = 5 eV": 1.8e-14, "kT = 10 eV": 9.2e-14}, "agreement": "Its first level, at 8.45 eV, is 1% below ωB97M-V's vertical ionisation energy. Its peak is 18% above that on Hartree–Fock's levels, and its rate at kT = 3 eV is 53% above theirs."}, "in_ωB97M-V": {"dipole_moment_D": 3.35, "mean_polarisability_Å³": 9.97}, "atoms_in_ωB97X-D3(BJ)_Å": "Mo 0.000 0.000 0.000; O -1.304 0.812 -0.608; Cl 0.194 -0.365 2.254; N 1.600 -0.355 -1.054; H 1.882 0.128 -1.894; H 2.226 -1.129 -0.869", "notes_on_the_results": {"doubts": ["The singlet of MoOCl(NH2) lies too close to its triplet to be sure of its spin.", "In the reference determinant of B2GP-PLYP-D3(BJ), MoOCl(NH2)⁺ at the neutral's structure is a mixture of spins (⟨S²⟩ is 1.21, against 0.75 for a pure doublet), which makes B2GP-PLYP-D3(BJ) less sure."]}, "run_times": ["ωB97X-D3(BJ) relaxations of a neutral species, with its vibrations, and its single points in four functionals and with spin–orbit coupling, and its ions at that structure, its Hartree–Fock orbitals and its dipole in small fields, in PySCF (6 atoms): 970 s on 4 vCPUs (AMD EPYC).", "ωB97X-D3(BJ) single points of a neutral and its cation, with the neutral's Hartree–Fock orbitals and G0W0 levels, in PySCF (6 atoms): 47 s on 4 vCPUs (Intel Xeon)."]}